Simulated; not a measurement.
{"formula": "Y6IrGe2", "space_group": "P-62m", "property": "magnetic ground state among collinear orders", "method": {"name": "r²SCAN", "program": "dft", "known_error": "On metals with no moment on V to Ni or in an f shell in our tests, it told rightly whether a magnet has a net moment or is an antiferromagnet in 4 of 7, gave moments to 7 of 18 that have no magnetic order, and made weak magnets' moments several times too large. Its competing phases and elements may have used any of our builds. Put on one zero, their energies agreed within 0.13 meV per atom in nine of ten, but about one magnetic run in fifty ended in another state."}, "notes": ["The moments are spins alone, and a site's is that within a sphere whose radius is about 0.4 of its atom's shortest bond.", "A label such as Y1 counts that element's sites, in the structure's order.", "The values with spin–orbit coupling rest on a further run, with no atom moved and the spins started along c. All the others leave it out.", "The polarisation is averaged over about 0.1 eV.", "r²SCAN can give a metal moments that are too large, or that the real one lacks, and can choose the wrong order."], "caution": "Some of these results are doubtful; see the notes after them.", "structure": {"cell": {"a": 7.855, "c": 4.281}, "sites": [["Y", "3f", 0.4039, 0, 0], ["Y", "3g", 0.7476, 0, 0.5], ["Ir", "1a", 0, 0, 0], ["Ge", "2d", "1/3", "2/3", 0.5]], "relaxed_in": "r²SCAN", "starting_structure": "a calculated one from the Open Quantum Materials Database"}, "values": {"magnetic_order": "ferromagnetic", "kind_of_order_is_decided_in_this_method": true, "net_moment_μB_per_formula_unit": 1.55, "magnetisation_T": 0.079, "site_moments_μB": {"Y1": 0.17, "Y2": 0.07, "Ge": -0.06}, "spin_polarisation_at_fermi_level_percent": 74, "with_spin_orbit": {"sizes_of_spin_moments_μB": {"Y": {"from": 0.08, "to": 0.18}}, "net_spin_moment_μB_per_formula_unit": 1.66}, "without_it_on_the_same_k_points": {"sizes_of_spin_moments_μB": {"Y": {"from": 0.08, "to": 0.18}}, "net_spin_moment_μB_per_formula_unit": 1.67}, "list_of_orders": [{"order": "parallel spins", "energy_meV_per_magnetic_atom": 0}, {"order": "no moments", "energy_meV_per_magnetic_atom": 45}]}, "ground_state": {"method": "r²SCAN", "program": "dft", "energy_above_hull_meV_per_atom": 62}, "notes_on_the_results": {"notes": ["By their coarse meshes of k-points, the list's energies can be several meV off.", "This is the lowest state found from eight collinear starts. The list's distances and energies, per magnetic atom, are from rougher runs with fewer k-points, on the structure relaxed from parallel spins. With the two compared states relaxed and with the full k-points, the best other state lies 44 meV per magnetic atom higher. The atoms that count as magnetic here are half of the Y."]}}